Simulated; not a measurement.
{"material": "LaScO₃/K₀.₅Ag₀.₅TaO₃ on K₀.₅Ag₀.₅TaO₃(001)", "family": "junctions of perovskite oxides", "design": {"substrate": "K0.5Ag0.5TaO3", "face": "001", "first": "LaScO3", "second": "K0.5Ag0.5TaO3"}, "junction": "LaScO₃/K₀.₅Ag₀.₅TaO₃ on K₀.₅Ag₀.₅TaO₃(001)", "structure": "perovskite", "substrate": "K₀.₅Ag₀.₅TaO₃", "face": "(001)", "method": {"program": "dft", "version": "0.2.0 for most permittivities and relaxations of superlattices", "settings": "PAW at 520 eV. Each layer is relaxed in r²SCAN as a strained bulk crystal. Its band edges are those of a dielectric-dependent hybrid, which is PBE0 with its share of exact exchange set once to the inverse of the layer's electronic permittivity in r²SCAN. r²SCAN adds the shifts from a finer k-mesh and from spin–orbit coupling. The potentials at the atoms of an r²SCAN superlattice line up the two layers, whose middles are held while the interfaces relax, and the barriers are the mean of its two interfaces'."}, "check_against_measurements": {"summary": "The barrier for holes was compared with five measured junctions (Schafranek et al., 2011; Treske et al., 2015; Baniecki et al., 2017; Kim et al., 2019; Hoffmann et al., 2026), which are too few for a verdict. Two of the five are photoemission values that their authors think 0.3 and 0.4 eV too small, and two more junctions were left out since laboratories disagree. Its mean error was 0.58 eV in a value, more than the measured values' mean size of 0.34 eV, and 0.43 eV in a change between two junctions, which beats predicting no change (0.73 eV) only through one of the five. Two barriers calculated as 1.1 eV were measured as 0.16 and 0.30 eV, and one calculated as −0.54 eV as 0.15 eV. HSE06, which hadn't been chosen beforehand, did better on the same five, with 0.37 eV in a value and 0.16 eV in a change. The barrier for electrons did worse than predicting no change, with a mean error of 1.2 eV on six junctions, whose values were derived from valence offsets and gaps, or from tunnelling fits that their authors call underestimates (Kim et al., 2017 and 2019; Cho et al., 2021). Alloys and the gaps are unchecked.", "properties": {"barrier for holes": {"bar": "missed, with too few cases, an error in a change of 0.43 eV, against a bar of 0.35 and 0.73 for predicting no change, and an error in a value of 0.58 eV, against a bar of 0.17", "least_change_taken_as_resolved": "0.75 eV"}}, "failed": {"barrier for electrons": "an error in a change of 0.83 eV, against a bar of 0.13 and 0.27 for predicting no change"}}, "warnings": "An alloy is one small ordered cell, the interfaces are undoped, and the atoms don't vibrate. Whether a layer could be grown, or would relax its strain, separate or take another structure, is untested. Each bulk layer keeps a centre of inversion, so a ferroelectric is calculated unpolarised. The superlattice's free planes can polarise. In five junctions with a titanate, barring their moves in the plane changed the r²SCAN line-up by up to 0.05 eV. Relaxed in the DFT code's r²SCAN, eleven alloys' lattice constants lay from 0.1% below to 0.8% above the interpolated ones, so an alloy's strains can be out by that much. Two B cations in equal amounts are in rock-salt order, whose gap may be far from a random alloy's. The layers share an AO plane at one interface and a BO₂ plane at the other, and the barriers are the mean of the two. Those planes leave no charge even where the cations' valences differ, so any electron gas is left out.", "definitions": "The barrier for electrons is the second layer's conduction edge less the first's, and that for holes is the first's valence edge less the second's. Of the four methods, the last is the result, and the only one that the check against measurements speaks of. The substrate only sets the lattice in the plane. Strain is positive under tension, against a lattice that in an alloy is interpolated linearly between calculated ones.", "barriers_from_the_first_layer_into_the_second_eV": {"r²SCAN": {"electrons": -1.899, "holes": -0.035}, "HSE06": {"electrons": -2.249, "holes": -0.044}, "dielectric-dependent hybrid": {"electrons": -2.273, "holes": -0.201}, "that hybrid with spin–orbit coupling": {"electrons": -2.422, "holes": -0.203}}, "calculated_alignment": "straddling (type I)", "layers": [{"material": "LaScO₃", "is_an_ordered_model_of_an_alloy": false, "strains_along_the_cell_vectors_in_the_plane_percent": [-2.35, -2.35], "principal_strains_in_the_plane_percent": [-2.35, -2.35], "strain_along_the_growth_percent": 1.98, "mean_bonds_A": {"Sc–O": 2.084}, "mean_B_O_B_angles_degrees": {"in the plane": 148.1, "across the plane": 150.9}, "electronic_permittivity_r2scan": 4.65, "share_of_exact_exchange": 0.215, "orbitals_of_the_edges_r2scan": {"valence": {"O 2p": 0.959, "Sc 3p": 0.005, "La 5p": 0.011, "La 5d": 0.019, "La 4f": 0.006}, "conduction": {"O 2p": 0.027, "Sc 3d": 0.633, "La 5d": 0.115, "La 4f": 0.224}}, "gap_eV": {"r²SCAN": 4.492, "HSE06": 5.822, "dielectric-dependent hybrid": 6.209, "that hybrid with spin–orbit coupling": 6.209}, "structure_before_relaxing_A": {"symbols": ["O", "O", "O", "O", "O", "O", "O", "O", "O", "O", "O", "O", "Sc", "Sc", "Sc", "Sc", "La", "La", "La", "La"], "cell": [[5.598, 0.0, 0.0], [0.0, 5.598, 0.0], [0.0, 0.0, 8.223744]], "positions": [[1.25955, 1.53945, -0.205611], [4.05855, 1.25955, 0.205611], [1.53945, 4.33845, -0.205611], [4.33845, 4.05855, 0.205611], [0.279876, 0.0, 2.055936], [2.519124, 2.799, 2.055936], [1.25955, 1.53945, 4.317483], [4.05855, 1.25955, 3.906261], [1.53945, 4.33845, 4.317483], [4.33845, 4.05855, 3.906261], [-0.279876, 0.0, 6.167808], [3.078876, 2.799, 6.167808], [0.0, 0.0, 0.0], [2.799, 2.799, 0.0], [0.0, 0.0, 4.111872], [2.799, 2.799, 4.111872], [2.799, 0.0, 2.055936], [0.0, 2.799, 2.055936], [2.799, 0.0, 6.167808], [0.0, 2.799, 6.167808]]}, "structure_after_relaxing_A": {"symbols": ["O", "O", "O", "O", "O", "O", "O", "O", "O", "O", "O", "O", "Sc", "Sc", "Sc", "Sc", "La", "La", "La", "La"], "cell": [[5.598, 0.0, 0.0], [0.0, 5.598, 0.0], [0.0, 0.0, 8.267266]], "positions": [[1.137335, 1.664601, 7.842002], [3.936335, 1.134399, 0.425265], [1.661665, 4.463601, 7.842002], [4.460665, 3.933399, 0.425265], [0.517909, 0.139072, 2.066817], [2.281091, 2.938072, 2.066817], [1.137335, 1.664601, 4.558898], [3.936335, 1.134399, 3.708368], [1.661665, 4.463601, 4.558898], [4.460665, 3.933399, 3.708368], [5.080091, -0.139072, 6.20045], [3.316909, 2.659928, 6.20045], [0.0, -0.0, -0.0], [2.799, 2.799, -0.0], [0.0, -0.0, 4.133633], [2.799, 2.799, 4.133633], [2.860566, -0.211376, 2.066817], [-0.061566, 2.587624, 2.066817], [2.737434, 0.211376, 6.20045], [0.061566, 3.010376, 6.20045]]}}, {"material": "K₀.₅Ag₀.₅TaO₃", "is_an_ordered_model_of_an_alloy": true, "strains_along_the_cell_vectors_in_the_plane_percent": [0.0, 0.0], "principal_strains_in_the_plane_percent": [0.0, 0.0], "strain_along_the_growth_percent": 0.54, "mean_bonds_A": {"Ta–O": 1.983}, "mean_B_O_B_angles_degrees": {"in the plane": 179.8, "across the plane": 179.8}, "electronic_permittivity_r2scan": 5.31, "share_of_exact_exchange": 0.188, "orbitals_of_the_edges_r2scan": {"valence": {"O 2p": 0.82, "Ag 4d": 0.178}, "conduction": {"Ta 5d": 1.0}}, "gap_eV": {"r²SCAN": 2.558, "HSE06": 3.53, "dielectric-dependent hybrid": 3.735, "that hybrid with spin–orbit coupling": 3.584}, "structure_before_relaxing_A": {"symbols": ["O", "O", "O", "O", "O", "O", "O", "O", "O", "O", "O", "O", "Ta", "Ta", "Ta", "Ta", "K", "Ag", "K", "Ag"], "cell": [[5.598, 0.0, 0.0], [0.0, 5.598, 0.0], [0.0, 0.0, 7.917]], "positions": [[1.25955, 1.53945, -0.197919], [4.05855, 1.25955, 0.197919], [1.53945, 4.33845, -0.197919], [4.33845, 4.05855, 0.197919], [0.279908, 0.0, 1.97925], [2.519092, 2.799, 1.97925], [1.25955, 1.53945, 4.156419], [4.05855, 1.25955, 3.760581], [1.53945, 4.33845, 4.156419], [4.33845, 4.05855, 3.760581], [-0.279908, 0.0, 5.93775], [3.078908, 2.799, 5.93775], [0.0, 0.0, 0.0], [2.799, 2.799, 0.0], [0.0, 0.0, 3.9585], [2.799, 2.799, 3.9585], [2.799, 0.0, 1.97925], [0.0, 2.799, 1.97925], [2.799, 0.0, 5.93775], [0.0, 2.799, 5.93775]]}, "structure_after_relaxing_A": {"symbols": ["O", "O", "O", "O", "O", "O", "O", "O", "O", "O", "O", "O", "Ta", "Ta", "Ta", "Ta", "K", "Ag", "K", "Ag"], "cell": [[5.598, 0.0, 0.0], [0.0, 5.598, 0.0], [0.0, 0.0, 7.959881]], "positions": [[1.400765, 1.398228, 7.957234], [4.196732, 1.397726, -3.3e-05], [1.401268, 4.200274, 7.959914], [4.197235, 4.199772, 0.002647], [0.00146, 0.002152, 1.98997], [2.796919, 2.797313, 1.98997], [1.400765, 1.398228, 3.982587], [4.196732, 1.397726, 3.979973], [1.401268, 4.200274, 3.979908], [4.197235, 4.199772, 3.977294], [5.59654, -0.002152, 5.969911], [2.801081, 2.800687, 5.969911], [-0.0, -0.0, -0.0], [2.799, 2.799, 0.0], [-0.0, -0.0, 3.979941], [2.799, 2.799, 3.979941], [2.79897, -4.2e-05, 1.98997], [1.6e-05, 2.798903, 1.98997], [2.79903, 4.2e-05, 5.969911], [-1.6e-05, 2.799097, 5.969911]]}}], "superlattice": {"thicknesses_A": {"K₀.₅Ag₀.₅TaO₃": 21.9, "LaScO₃": 26.9}, "atoms_held": [1, 3, 6, 8, 11, 14, 17, 20, 23, 26, 29, 31, 34, 36, 39, 42, 45, 48, 51, 53, 56, 59, 63, 66, 70, 73, 76, 79, 82, 85, 89, 92, 95, 98, 102, 105, 108, 111, 115, 118], "structure_before_relaxing_A": {"symbols": ["O", "O", "O", "O", "O", "O", "O", "O", "O", "O", "O", "O", "O", "O", "O", "O", "O", "O", "O", "O", "O", "O", "O", "O", "O", "O", "O", "O", "O", "O", "O", "O", "O", "Ta", "Ta", "Ta", "Ta", "Ta", "Ta", "Ta", "Ta", "Ta", "Ta", "Ta", "K", "K", "K", "Ag", "Ag", "Ag", "K", "K", "Ag", "Ag", "Ag", "O", "O", "O", "O", "O", "O", "O", "O", "O", "O", "O", "O", "O", "O", "O", "O", "O", "O", "O", "O", "O", "O", "O", "O", "O", "O", "O", "O", "O", "O", "O", "O", "O", "O", "O", "O", "O", "O", "O", "Sc", "Sc", "Sc", "Sc", "Sc", "Sc", "Sc", "Sc", "Sc", "Sc", "Sc", "Sc", "Sc", "La", "La", "La", "La", "La", "La", "La", "La", "La", "La", "La", "La", "La"], "cell": [[5.598, 0.0, 0.0], [0.0, 5.598, 0.0], [0.0, 0.0, 48.758287]], "positions": [[1.400765, 1.398228, 48.75564], [1.400765, 1.398228, 7.957234], [1.400765, 1.398228, 15.917115], [4.196732, 1.397726, 7.959848], [4.196732, 1.397726, 15.919729], [1.401268, 4.200274, 3.3e-05], [1.401268, 4.200274, 7.959914], [1.401268, 4.200274, 15.919795], [4.197235, 4.199772, 7.962528], [4.197235, 4.199772, 15.922409], [0.00146, 0.002152, 1.98997], [0.00146, 0.002152, 9.949851], [0.00146, 0.002152, 17.909732], [2.796919, 2.797313, 1.98997], [2.796919, 2.797313, 9.949851], [2.796919, 2.797313, 17.909732], [1.400765, 1.398228, 3.982587], [1.400765, 1.398228, 11.942468], [1.400765, 1.398228, 19.902349], [4.196732, 1.397726, 3.979973], [4.196732, 1.397726, 11.939854], [4.196732, 1.397726, 19.899735], [1.401268, 4.200274, 3.979908], [1.401268, 4.200274, 11.939789], [1.401268, 4.200274, 19.89967], [4.197235, 4.199772, 3.977294], [4.197235, 4.199772, 11.937175], [4.197235, 4.199772, 19.897056], [5.59654, 5.595848, 5.969911], [5.59654, 5.595848, 13.929792], [2.801081, 2.800687, 5.969911], [2.801081, 2.800687, 13.929792], [2.801081, 2.800687, 21.889673], [-0.0, -0.0, -0.0], [-0.0, -0.0, 7.959881], [-0.0, -0.0, 15.919762], [2.799, 2.799, 7.959881], [2.799, 2.799, 15.919762], [-0.0, -0.0, 3.979941], [-0.0, -0.0, 11.939822], [-0.0, -0.0, 19.899703], [2.799, 2.799, 3.979941], [2.799, 2.799, 11.939822], [2.799, 2.799, 19.899703], [2.79897, 5.597958, 1.98997], [2.79897, 5.597958, 9.949851], [2.79897, 5.597958, 17.909732], [1.6e-05, 2.798903, 1.98997], [1.6e-05, 2.798903, 9.949851], [1.6e-05, 2.798903, 17.909732], [2.79903, 4.2e-05, 5.969911], [2.79903, 4.2e-05, 13.929792], [5.597984, 2.799097, 5.969911], [5.597984, 2.799097, 13.929792], [5.597984, 2.799097, 21.889673], [1.137335, 1.664601, 23.531225], [1.137335, 1.664601, 31.798491], [1.137335, 1.664601, 40.065757], [3.936335, 1.134399, 24.381754], [3.936335, 1.134399, 32.64902], [3.936335, 1.134399, 40.916286], [3.936335, 1.134399, 0.425265], [1.661665, 4.463601, 23.531225], [1.661665, 4.463601, 31.798491], [1.661665, 4.463601, 40.065757], [4.460665, 3.933399, 24.381754], [4.460665, 3.933399, 32.64902], [4.460665, 3.933399, 40.916286], [4.460665, 3.933399, 0.425265], [0.517909, 0.139072, 26.023306], [0.517909, 0.139072, 34.290572], [0.517909, 0.139072, 42.557838], [2.281091, 2.938072, 26.023306], [2.281091, 2.938072, 34.290572], [2.281091, 2.938072, 42.557838], [1.137335, 1.664601, 28.515387], [1.137335, 1.664601, 36.782653], [1.137335, 1.664601, 45.049919], [3.936335, 1.134399, 27.664857], [3.936335, 1.134399, 35.932123], [3.936335, 1.134399, 44.199389], [1.661665, 4.463601, 28.515387], [1.661665, 4.463601, 36.782653], [1.661665, 4.463601, 45.049919], [4.460665, 3.933399, 27.664857], [4.460665, 3.933399, 35.932123], [4.460665, 3.933399, 44.199389], [5.080091, 5.458928, 21.889673], [5.080091, 5.458928, 30.156939], [5.080091, 5.458928, 38.424205], [5.080091, 5.458928, 46.691471], [3.316909, 2.659928, 30.156939], [3.316909, 2.659928, 38.424205], [3.316909, 2.659928, 46.691471], [-0.0, -0.0, 23.956489], [-0.0, -0.0, 32.223755], [-0.0, -0.0, 40.491021], [2.799, 2.799, 23.956489], [2.799, 2.799, 32.223755], [2.799, 2.799, 40.491021], [2.799, 2.799, -0.0], [-0.0, -0.0, 28.090122], [-0.0, -0.0, 36.357388], [-0.0, -0.0, 44.624654], [2.799, 2.799, 28.090122], [2.799, 2.799, 36.357388], [2.799, 2.799, 44.624654], [2.860566, 5.386624, 26.023306], [2.860566, 5.386624, 34.290572], [2.860566, 5.386624, 42.557838], [5.536434, 2.587624, 26.023306], [5.536434, 2.587624, 34.290572], [5.536434, 2.587624, 42.557838], [2.737434, 0.211376, 21.889673], [2.737434, 0.211376, 30.156939], [2.737434, 0.211376, 38.424205], [2.737434, 0.211376, 46.691471], [0.061566, 3.010376, 30.156939], [0.061566, 3.010376, 38.424205], [0.061566, 3.010376, 46.691471]]}, "structure_after_relaxing_A": {"symbols": ["O", "O", "O", "O", "O", "O", "O", "O", "O", "O", "O", "O", "O", "O", "O", "O", "O", "O", "O", "O", "O", "O", "O", "O", "O", "O", "O", "O", "O", "O", "O", "O", "O", "Ta", "Ta", "Ta", "Ta", "Ta", "Ta", "Ta", "Ta", "Ta", "Ta", "Ta", "K", "K", "K", "Ag", "Ag", "Ag", "K", "K", "Ag", "Ag", "Ag", "O", "O", "O", "O", "O", "O", "O", "O", "O", "O", "O", "O", "O", "O", "O", "O", "O", "O", "O", "O", "O", "O", "O", "O", "O", "O", "O", "O", "O", "O", "O", "O", "O", "O", "O", "O", "O", "O", "O", "Sc", "Sc", "Sc", "Sc", "Sc", "Sc", "Sc", "Sc", "Sc", "Sc", "Sc", "Sc", "Sc", "La", "La", "La", "La", "La", "La", "La", "La", "La", "La", "La", "La", "La"], "cell": [[5.598, 0.0, 0.0], [0.0, 5.598, 0.0], [0.0, 0.0, 48.758287]], "positions": [[1.236424, 1.472028, 48.274794], [1.400765, 1.398228, 7.957234], [1.380761, 1.413996, 15.83559], [4.196732, 1.397726, 7.959848], [4.175812, 1.390589, 15.948561], [1.549809, 4.398554, -0.456065], [1.401268, 4.200274, 7.959914], [1.4063, 4.217531, 15.897373], [4.197235, 4.199772, 7.962528], [4.200228, 4.191234, 15.987982], [0.172643, 0.129307, 1.955921], [0.00146, 0.002152, 9.949851], [0.11438, 0.095765, 17.911384], [2.544417, 2.76835, 2.044469], [2.796919, 2.797313, 9.949851], [2.608029, 2.741913, 17.910233], [1.338442, 1.460856, 4.120185], [1.400765, 1.398228, 11.942468], [1.35245, 1.441582, 20.15926], [4.15155, 1.362904, 3.923536], [4.196732, 1.397726, 11.939854], [4.046314, 1.18878, 19.863633], [1.441891, 4.278628, 4.032881], [1.401268, 4.200274, 11.939789], [1.633027, 4.367636, 20.069281], [4.243622, 4.180095, 3.86725], [4.197235, 4.199772, 11.937175], [4.407517, 3.995778, 19.590359], [5.54619, 5.575886, 5.972477], [5.59654, 5.595848, 13.929792], [2.848089, 2.824643, 5.980079], [2.801081, 2.800687, 13.929792], [3.160306, 2.835677, 21.812074], [-0.016337, 0.006318, 0.040515], [0.0, 0.0, 7.959881], [0.023672, -0.002548, 15.918281], [2.799, 2.799, 7.959881], [2.8056, 2.787777, 15.915265], [0.048581, 0.007891, 4.017234], [0.0, 0.0, 11.939822], [-0.010874, 0.024484, 19.910038], [2.827828, 2.794838, 3.947525], [2.799, 2.799, 11.939822], [2.855799, 2.862277, 19.897504], [2.835282, 5.567993, 1.998388], [2.79897, 5.597958, 9.949851], [2.807244, 5.59116, 17.869292], [0.044808, 2.795483, 1.982998], [1.6e-05, 2.798903, 9.949851], [0.05071, 2.776095, 17.870026], [2.811679, 0.005762, 5.978514], [2.79903, 4.2e-05, 13.929792], [5.5982, 2.807428, 5.972356], [5.597984, 2.799097, 13.929792], [5.563266, 2.88877, 22.15135], [1.212343, 1.610744, 23.518743], [1.137335, 1.664601, 31.798491], [1.135722, 1.66364, 40.066661], [3.941547, 1.117522, 24.225379], [3.936335, 1.134399, 32.64902], [3.935646, 1.129263, 40.918213], [4.042895, 1.122699, -0.052669], [1.811052, 4.583006, 23.744447], [1.661665, 4.463601, 31.798491], [1.664234, 4.463475, 40.071934], [4.434453, 3.976434, 24.490196], [4.460665, 3.933399, 32.64902], [4.463469, 3.928747, 40.917782], [4.537873, 3.951306, 0.149926], [0.498292, 0.160518, 26.020622], [0.517909, 0.139072, 34.290572], [0.507461, 0.137152, 42.549765], [2.297765, 2.885176, 26.02226], [2.281091, 2.938072, 34.290572], [2.289965, 2.922627, 42.544969], [1.149998, 1.659246, 28.527274], [1.137335, 1.664601, 36.782653], [1.117292, 1.663681, 45.025781], [3.950788, 1.139275, 27.669838], [3.936335, 1.134399, 35.932123], [3.9126, 1.091518, 44.254304], [1.671298, 4.463486, 28.497053], [1.661665, 4.463601, 36.782653], [1.690443, 4.480502, 44.966708], [4.473651, 3.927831, 27.672247], [4.460665, 3.933399, 35.932123], [4.483921, 3.898959, 44.218723], [5.265378, 5.368877, 21.813576], [5.083795, 5.456932, 30.158078], [5.080091, 5.458928, 38.424205], [5.181114, 5.432191, 46.69415], [3.319639, 2.660093, 30.160654], [3.316909, 2.659928, 38.424205], [3.244302, 2.734029, 46.654357], [0.040907, -0.045363, 23.964359], [0.0, 0.0, 32.223755], [-0.002919, -0.002177, 40.482347], [2.789172, 2.818929, 23.966679], [2.799, 2.799, 32.223755], [2.802283, 2.794825, 40.484343], [2.824492, 2.813649, 0.016318], [0.004298, 0.000909, 28.088893], [0.0, 0.0, 36.357388], [0.018066, -0.021871, 44.599656], [2.809496, 2.796355, 28.088961], [2.799, 2.799, 36.357388], [2.785381, 2.790218, 44.612658], [2.871429, 5.393453, 26.002542], [2.860566, 5.386624, 34.290572], [2.856527, 5.375688, 42.557185], [5.548028, 2.5872, 26.024837], [5.536434, 2.587624, 34.290572], [5.543517, 2.580841, 42.551267], [2.761716, 0.211689, 22.061546], [2.738557, 0.210405, 30.149599], [2.737434, 0.211376, 38.424205], [2.768622, 0.182583, 46.639214], [0.063239, 3.009233, 30.151344], [0.061566, 3.010376, 38.424205], [0.012745, 2.954104, 46.690664]]}}, "run_times": ["r²SCAN relaxation of a strained layer in the DFT code, 4 runs (20 atoms): 35 to 79 s each on 16 vCPUs (AMD EPYC, Intel Xeon).", "r²SCAN bands and permittivity of a strained layer in the DFT code, 2 runs (20 atoms): 122 to 146 s each on 16 vCPUs (AMD EPYC, Intel Xeon).", "r²SCAN, HSE06, dielectric-dependent hybrid and spin–orbit levels of a strained layer in the DFT code, 2 runs (20 atoms): 121 to 122 s each on 16 vCPUs (AMD EPYC).", "r²SCAN relaxation of the superlattice (120 atoms): 373 s on 16 vCPUs (Intel Xeon)."]}